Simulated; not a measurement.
{"formula": "InF3", "space_group": "R-3c", "property": "refractive index and optical absorption", "method": {"name": "r²SCAN by independent particles, moved to HSE06's gap, without excitons, local fields, phonons or spin–orbit coupling", "program": "dft", "known_error": "In our tests on 54 crystals with direct gaps over 1.2 eV, it missed the refractive index measured below the gap by 3% on average, while Abbe numbers were about a quarter too high, and absorption near the edge was often only half the measured."}, "notes": ["The onsets rest on HSE06's gap, which is too narrow in such halides, and leave out excitons, which lower a real edge and so take back part of that error. In our tests on five, that gap lay from 1.5 eV under the measured edge of absorption to 0.3 above it.", "The remaining notes are on the crystal's structure and ground state.", "The gap of a halide in r²SCAN is typically 25 to 35% too narrow, by our tests."], "structure": {"cell": {"a": 5.296, "c": 14.602}, "sites": [["In", "6b", 0, 0, 0], ["F", "18e", 0.3671, 0, 0.25]], "relaxed_in": "r²SCAN", "starting_structure": "a measured one from the Crystallography Open Database"}, "values": {"refractive_index_at_long_wavelengths": 1.47, "electronic_permittivity": 2.15, "refractive_index_at_589_nm": 1.48, "refractive_index_at_589_nm_by_polarisation": {"across c": 1.47, "along c": 1.48}, "birefringence_at_long_wavelengths": 0.004, "birefringence_at_589_nm": 0.004, "abbe_number": 73, "onset_of_direct_absorption_at_1_per_μm_eV": 6.71, "onset_above_band_gap_eV": 0.26, "onset_of_direct_absorption_at_10_per_μm_eV": 7.21, "direct_absorption_at_589_nm_per_μm": 0, "efficiency_of_an_ideal_solar_cell_0.5_μm_thick_by_direct_absorption_percent": 0.0}, "measured": ["Measured: refractive index 1.453 (at 589 nm).", "Measured: refractive index 1.449 (at 589 nm, in the basal plane).", "Measured: refractive index 1.43 (at 589 nm, along c).", "Measured: refractive index 1.453 (at 589 nm, only one index listed)."], "ground_state": {"method": "r²SCAN", "program": "dft", "energy_above_hull_meV_per_atom": 0, "magnetic_order": "none"}, "notes_on_the_results": {"notes": ["Every transition is moved up by 1.29 eV, which makes the least direct gap 6.47 eV, as in HSE06. That is also its band gap, to within 0.02 eV.", "The transition across r²SCAN's least direct gap, at Γ, is forbidden or nearly so: its Kane energy 2|p|²/m is under 0.01 eV. The first transition at that point whose mean Kane energy is 1 eV or more lies 0.22 eV higher.", "The polarisations' onsets lie close together: their spread, from where one reaches 1 per μm to where all do, is 0.08 eV.", "Up to 13 eV, the mean ε₂, smoothed, has a peak of 1.4 at 10.1 eV."]}, "run_times": {"this_property": ["HSE06 single point with band energies (8 atoms, 50 k-points, bands at 2 k-points): 9 s on 16 vCPUs (AMD EPYC).", "r²SCAN single point with independent-particle optics, 2 runs (8 atoms, 162 k-points): 6 s (1 k-point for the optics, 17 empty bands) and 2.3 min (26 empty bands) on 4 vCPUs.", "Together these used 12 vCPU-minutes."]}}